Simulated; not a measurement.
{"formula": "CaHPO3·H2O", "space_group": "P2_1/c", "property": "phonon spectrum", "method": {"name": "harmonic phonons by finite displacements in r²SCAN+rVV10", "program": "The DFT code for the forces and phonopy 4.13 for the interpolation, with our own scripts for the force constants and sums", "known_error": "In our tests of r²SCAN on insulators without moments, the highest optical frequency at Γ, without any longitudinal shift, was typically 1.3% from the measured one (91 crystals) and the entropy at 298 K 1.2% (62), with nine in ten within about 6 and 4%, but one soft polar mode was 30% too low."}, "notes": ["The force constants are from frozen waves at 8 distinct wavevectors, on a superlattice that is at least 13 Å across.", "The LO–TO splitting is from Born charges and ε∞ found by perturbation theory with r²SCAN.", "The optical frequencies at Γ are without the shift of the longitudinal modes.", "The sums over the modes are given whether or not the crystal survives to each temperature, and leave out anharmonicity and thermal expansion.", "An instability between the calculated wavevectors could be missed, as could a weak one to a uniform strain.", "The Debye temperature is that of a Debye spectrum with the same mean frequency, and can lie far from the usual one, which rests on the sound waves.", "The dispersion's lines are in the reciprocal axes of the conventional cell, and run from Γ up to the wave that doubles the primitive cell. A point with * is interpolated, which is least sure for the lowest branches, and can make a real mode imaginary. At ζ = 0 the longitudinal modes have their shift for that direction. Only the lowest and the highest modes are listed, and … stands for the rest.", "Wavevectors q are in the reciprocal axes of the conventional cell.", "The remaining notes are on the crystal's structure and ground state.", "The gap in r²SCAN+rVV10 is typically 20 to 30% too narrow, by our tests."], "caution": "Some of these results are doubtful; see the notes after them.", "values": {"has_imaginary_modes": null, "highest_frequency_cm-1": 3493, "optical_frequencies_at_gamma_cm-1": [79, 94, 106, 108, 109, 117, 131, 137, 140, 144, 152, 154, 160, 160, 161, 167, 168, 174, 174, 179, 207, 215, 219, 224, 225, 226, 229, 233, 235, 237, 243, 249, 260, 268, 275, 278, 293, 294, 300, 303, 305, 351, 352, 357, 358, 442, 452, 456, 461, 492, 498, 511, 520, 554, 554, 587, 596, 644, 644, 648, 651, 696, 699, 705, 709, 711, 749, 756, 782, 984, 985, 986, 993, 1000, 1001, 1003, 1003, 1025, 1031, 1054, 1056, 1056, 1057, 1058, 1067, 1104, 1109, 1128, 1150, 1672, 1676, 1676, 1686, 2491, 2492, 2494, 2495, 3385, 3389, 3394, 3403, 3438, 3443, 3446, 3448], "highest_longitudinal_frequency_at_gamma_cm-1": 3493, "frequencies_at_zone_boundary_cm-1": {"q = (1/2, 0, 0)": [10, 49, 86, 93, 94, 116, 121, 126, 127, 131, 143, 146, 152, 154, 156, 157, 161, 165, 169, 170, 170, 180, 180, 184, 198, 205, 207, 218, 225, 232, 235, 237, 243, 248, 253, 256, 268, 273, 276, 299, 302, 302, 304, 318, 349, 352, 356, 369, 440, 452, 454, 463, 492, 497, 511, 522, 560, 576, 593, 598, 646, 649, 652, 657, 699, 701, 709, 709, 710, 749, 757, 784, 982, 988, 990, 997, 1001, 1002, 1003, 1006, 1027, 1031, 1054, 1056, 1058, 1058, 1066, 1066, 1112, 1114, 1126, 1147, 1676, 1676, 1677, 1684, 2493, 2494, 2495, 2495, 3385, 3389, 3391, 3416, 3440, 3447, 3450, 3486], "q = (0, 1/2, 0)": [57, 57, 77, 77, 89, 89, 119, 119, 131, 131, 143, 143, 152, 152, 156, 156, 160, 160, 166, 166, 178, 178, 208, 208, 214, 214, 216, 216, 225, 225, 230, 230, 247, 247, 251, 251, 275, 275, 283, 283, 295, 295, 316, 316, 352, 352, 356, 356, 450, 450, 460, 460, 495, 495, 518, 518, 556, 556, 592, 592, 648, 648, 660, 660, 696, 696, 714, 714, 737, 737, 767, 767, 984, 984, 990, 990, 1000, 1000, 1002, 1002, 1034, 1034, 1056, 1056, 1058, 1058, 1095, 1095, 1113, 1113, 1136, 1136, 1673, 1673, 1682, 1682, 2492, 2492, 2495, 2495, 3389, 3389, 3395, 3395, 3441, 3441, 3446, 3446], "q = (1/2, 0, 1/2)": [58, 58, 71, 71, 104, 104, 108, 108, 126, 126, 136, 136, 139, 139, 155, 155, 162, 162, 168, 168, 179, 179, 200, 200, 215, 215, 222, 222, 226, 226, 229, 229, 244, 244, 264, 264, 265, 265, 280, 280, 300, 300, 320, 320, 345, 345, 363, 363, 445, 445, 458, 458, 503, 503, 512, 512, 565, 565, 597, 597, 645, 645, 656, 656, 702, 702, 705, 705, 727, 727, 777, 777, 986, 986, 991, 991, 1000, 1000, 1003, 1003, 1029, 1029, 1056, 1056, 1059, 1059, 1062, 1062, 1125, 1125, 1139, 1139, 1677, 1677, 1680, 1680, 2494, 2494, 2494, 2494, 3386, 3386, 3402, 3402, 3438, 3438, 3468, 3468], "q = (0, 0, 1/2)": [58, 58, 81, 81, 102, 102, 120, 120, 121, 121, 135, 135, 152, 152, 153, 153, 165, 165, 174, 174, 181, 181, 194, 194, 208, 208, 212, 212, 224, 224, 235, 235, 254, 254, 256, 256, 267, 267, 278, 278, 300, 300, 311, 311, 352, 352, 370, 370, 446, 446, 457, 457, 504, 504, 516, 516, 555, 555, 592, 592, 645, 645, 650, 650, 697, 697, 706, 706, 730, 730, 777, 777, 982, 982, 992, 992, 1001, 1001, 1003, 1003, 1030, 1030, 1054, 1054, 1058, 1058, 1061, 1061, 1110, 1110, 1178, 1178, 1676, 1676, 1682, 1682, 2492, 2492, 2495, 2495, 3386, 3386, 3406, 3406, 3446, 3446, 3451, 3451], "q = (0, 1/2, 1/2)": [72, 72, 93, 93, 116, 116, 118, 118, 131, 131, 137, 137, 151, 151, 158, 158, 160, 160, 174, 174, 186, 186, 193, 193, 207, 207, 212, 212, 226, 226, 239, 239, 243, 243, 251, 251, 272, 272, 277, 277, 300, 300, 304, 304, 356, 356, 357, 357, 449, 449, 458, 458, 508, 508, 511, 511, 557, 557, 593, 593, 643, 643, 663, 663, 696, 696, 713, 713, 737, 737, 767, 767, 984, 984, 989, 989, 1000, 1000, 1003, 1003, 1040, 1040, 1051, 1051, 1056, 1056, 1066, 1066, 1109, 1109, 1167, 1167, 1678, 1678, 1679, 1679, 2492, 2492, 2494, 2494, 3389, 3389, 3398, 3398, 3442, 3442, 3448, 3448], "q = (1/2, 1/2, 1/2)": [80, 80, 89, 89, 106, 106, 114, 114, 119, 119, 141, 141, 141, 141, 152, 152, 172, 172, 173, 173, 184, 184, 196, 196, 206, 206, 218, 218, 227, 227, 235, 235, 246, 246, 258, 258, 273, 273, 277, 277, 301, 301, 302, 302, 345, 345, 363, 363, 448, 448, 458, 458, 506, 506, 510, 510, 558, 558, 600, 600, 645, 645, 663, 663, 699, 699, 716, 716, 733, 733, 767, 767, 984, 984, 987, 987, 1001, 1001, 1001, 1001, 1041, 1041, 1054, 1054, 1057, 1057, 1068, 1068, 1123, 1123, 1139, 1139, 1677, 1677, 1679, 1679, 2494, 2494, 2494, 2494, 3389, 3389, 3397, 3397, 3439, 3439, 3458, 3458], "q = (1/2, 1/2, 0)": [84, 84, 95, 95, 115, 115, 123, 123, 134, 134, 139, 139, 147, 147, 156, 156, 161, 161, 170, 170, 176, 176, 197, 197, 209, 209, 213, 213, 226, 226, 232, 232, 242, 242, 247, 247, 269, 269, 292, 292, 303, 303, 306, 306, 350, 350, 358, 358, 449, 449, 459, 459, 495, 495, 519, 519, 559, 559, 597, 597, 646, 646, 664, 664, 699, 699, 716, 716, 732, 732, 767, 767, 984, 984, 987, 987, 1000, 1000, 1001, 1001, 1034, 1034, 1055, 1055, 1057, 1057, 1083, 1083, 1114, 1114, 1134, 1134, 1675, 1675, 1681, 1681, 2494, 2494, 2494, 2494, 3388, 3388, 3401, 3401, 3442, 3442, 3453, 3453]}, "dispersion_cm-1": {"(ζ, 0, 0)": {"ζ = 0": [0, 0, 0, 79, 94, 106, 108, 109, 117, 131, 137, 140, 144, 152, 154, 160, 161, "…", 3418, 3438, 3446, 3448, 3486], "ζ = 1/4*": [7, 33, 60, 86, 94, 105, 114, 122, 123, 131, 140, 145, 145, 149, 157, 160, "…", 3417, 3439, 3447, 3449, 3486], "ζ = 1/2": [10, 49, 86, 93, 94, 116, 121, 126, 127, 131, 143, 146, 152, 154, 156, "…", 3416, 3440, 3447, 3450, 3486]}, "(0, ζ, 0)": {"ζ = 0": [0, 0, 0, 79, 94, 106, 108, 109, 117, 131, 137, 141, 152, 154, 156, 160, 160, "…", 3403, 3438, 3443, 3446, 3450], "ζ = 1/4*": [23, 36, 80, 81, 90, 103, 117, 117, 126, 128, 132, 133, 141, 145, 152, "…", 3400, 3439, 3442, 3445, 3449], "ζ = 1/2": [57, 57, 77, 77, 89, 89, 119, 119, 131, 131, 143, 143, 152, 152, 156, 156, 160, 160, 166, 166, 178, 178, 208, 208, 214, 214, 216, 216, 225, 225, "…", 2495, 2495, 3389, 3389, 3395, 3395, 3441, 3441, 3446, 3446]}, "(0, 0, ζ)": {"ζ = 0": [0, 0, 0, 79, 94, 108, 109, 111, 117, 131, 137, 140, 144, 152, 154, 160, 161, "…", 3421, 3438, 3446, 3448, 3453], "ζ = 1/4*": [29, 37, 70, 89, 91, 103, 105, 112, 122, 125, 140, 143, 150, 151, 153, 153, "…", 3415, 3442, 3447, 3448, 3453], "ζ = 1/2": [58, 58, 81, 81, 102, 102, 120, 120, 121, 121, 135, 135, 152, 152, 153, 153, 165, 165, 174, 174, 181, 181, 194, 194, 208, 208, 212, 212, 224, 224, "…", 2495, 2495, 3386, 3386, 3406, 3406, 3446, 3446, 3451, 3451]}}, "density_of_states": {"bin_width_cm-1": 200, "percent_of_modes": [22, 23, 11, 11, 4, 15, 0, 0, 4, 0, 0, 0, 4, 0, 0, 0, 3, 5]}, "mean_frequency_cm-1": 827, "mean_frequency_by_element_cm-1": {"Ca": 217, "H": 1609, "P": 586, "O": 454}, "debye_temperature_of_the_mean_frequency_K": 1587, "widest_gap_cm-1": 890, "branch_groups": [{"branches": 44, "range_cm-1": [0, 336], "kinetic_energy_percent": {"O": 60, "Ca": 25, "P": 12}}, {"branches": 4, "range_cm-1": [345, 373], "kinetic_energy_percent": {"O": 68, "Ca": 23}}, {"branches": 4, "range_cm-1": [440, 463], "kinetic_energy_percent": {"O": 83, "P": 13}}, {"branches": 4, "range_cm-1": [492, 522], "kinetic_energy_percent": {"O": 83, "P": 12}}, {"branches": 4, "range_cm-1": [553, 600], "kinetic_energy_percent": {"O": 54, "P": 36}}, {"branches": 4, "range_cm-1": [642, 665], "kinetic_energy_percent": {"H": 92}}, {"branches": 8, "range_cm-1": [695, 784], "kinetic_energy_percent": {"H": 94}}, {"branches": 8, "range_cm-1": [982, 1007], "kinetic_energy_percent": {"O": 47, "H": 46}}, {"branches": 12, "range_cm-1": [1025, 1191], "kinetic_energy_percent": {"O": 39, "H": 32, "P": 29}}, {"branches": 4, "range_cm-1": [1672, 1686], "kinetic_energy_percent": {"H": 94}}, {"branches": 4, "range_cm-1": [2491, 2495], "kinetic_energy_percent": {"H": 97}}, {"branches": 8, "range_cm-1": [3385, 3493], "kinetic_energy_percent": {"H": 94}}], "zero_point_energy_meV_per_atom": 153.9, "vibrational_free_energy_meV_per_atom": {"50 K": 154, "100 K": 153, "200 K": 146, "298 K": 134, "600 K": 70, "1000 K": -59}, "vibrational_entropy_J_per_K_mol_atoms": {"50 K": 0.9, "100 K": 3.6, "200 K": 9.4, "298 K": 14.3, "600 K": 25.7, "1000 K": 35.9}, "isochoric_heat_capacity_J_per_K_mol_atoms": {"50 K": 2.1, "100 K": 6.0, "200 K": 10.8, "298 K": 13.8, "600 K": 18.7, "1000 K": 21.3}, "isochoric_specific_heat_at_298_K_J_per_g_K": 0.898, "mean_on_site_force_constant_N_per_m": {"Ca": 134, "H": 225, "P": 983, "O": 384}, "rms_displacement_along_one_axis_at_298_K_Å": null, "rms_displacement_along_one_axis_at_0_K_Å": null, "rms_displacement_by_axis_at_298_K_Å": null}, "structure": {"cell": {"a": 7.52, "b": 6.67, "c": 7.904, "beta": 109.88}, "sites": [["Ca", "4e", 0.1075, 0.1333, 0.3486], ["H", "4e", 0.3132, 0.0549, 0.7182], ["H", "4e", 0.3955, 0.7311, 0.5146], ["H", "4e", 0.4984, 0.0888, 0.6749], ["P", "4e", 0.2272, 0.6391, 0.5119], ["O", "4e", 0.067, 0.704, 0.9556], ["O", "4e", 0.1803, 0.0211, 0.8635], ["O", "4e", 0.2616, 0.559, 0.7], ["O", "4e", 0.3604, 0.1032, 0.6244]], "relaxed_in": "r²SCAN+rVV10", "starting_structure": "a measured one from the Crystallography Open Database"}, "ground_state": {"method": "r²SCAN+rVV10", "program": "dft", "energy_above_hull_meV_per_atom": 18, "magnetic_order": "none"}, "notes_on_the_results": {"notes": ["The mode of 10 cm⁻¹ at q = (1/2, 0, 0) is within the calculation's noise of zero, and so might be imaginary.", "The zone's boundary is listed only where a wave doubles the cell. The softest mode there has 48% of its kinetic energy on O, 29% on Ca and 22% on P, and moves the atoms mostly along b.", "A mode at Γ or on the zone's boundary is too soft, beside the calculation's noise, to be sure of its frequency or that it's real, so the displacements are unsettled and may be far off, and the sums at 50 to 200 K are less sure than the rest."]}, "run_times": {"this_property": ["r²SCAN+rVV10 single point, 247 runs: from 7 s (36 atoms, 32 k-points) to 47 s (72 atoms, 16 k-points) on 16 vCPUs, summing to 96 min.", "r²SCAN DFPT permittivity and Born charges with their ground state (36 atoms, 24 k-points, further k-points of its own for the field's response): 19 s on 16 vCPUs (Intel Xeon).", "phonopy, phonon spectrum and thermal properties from given force constants (36 atoms): 14 s on 4 vCPUs (AMD EPYC).", "phonopy, phonon density of states from given force constants (36 atoms): 6 s on 4 vCPUs (AMD EPYC).", "phonopy, phonon dispersion from given force constants (36 atoms): 3 s on 4 vCPUs (AMD EPYC).", "Together these used 26 vCPU-hours."]}}